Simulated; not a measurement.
{"formula": "Rh2CuZn", "space_group": "Cm", "property": "orbital make-up of the electronic states", "method": {"name": "r²SCAN, with Löwdin's projections of the states", "program": "our DFT code", "known_error": "In our tests on 61 crystals, our DFT code and VASP agreed within 0.05 eV on a centre and 1 point on a share nine times in ten, but another choice of orbitals often changes a share by 10 to 60% of itself, and typically moves a centre by 0.1 eV, or by 0.3 for an early metal's d and 0.7 for a metal's p."}, "notes": ["Our DFT code projects the states on free atoms' orbitals, made orthogonal by Löwdin's method, and our own script averages over energy, so counts and shares are approximate.", "A shell's centre is the mean energy of the middle 80% of its filled states, over all its element's atoms, and its marks are the means around their 10% and 90% points. Its count includes its share of the bonds, so a formally empty shell has one too.", "In our tests against measurement (in arXiv:1505.05245 and arXiv:2007.11150), r²SCAN put the d states of Zn and Cd 1.6 to 3.2 eV too high.", "Energies are from the Fermi level, and states are counted down to −12 eV, or −17 for Zn 3d. A shell may have gaps between its marks, so its centre is a mean and needn't be a level. Weight in a distant band can pull a mark far out, and the centre too.", "Densities of states are of both spins, and are converged to about 5%, except beside narrow peaks and in dips. Those at the Fermi level are averaged over about 0.1 eV, so beside a steep edge they take in its tail.", "The rest of the states lies in shells that aren't named, such as most elements' outer s, or in no orbital, as between the atoms. Most metals' empty p shells aren't projected on, so their neighbours' counts and shares take in part of that weight."], "values": {"filled_shells": {"Rh 4d": {"electrons_per_atom": 8.5, "centre_eV": -2.64, "lower_mark_eV": -5.0, "upper_mark_eV": -0.5}, "Cu 3d": {"electrons_per_atom": 9.7, "centre_eV": -2.83, "lower_mark_eV": -4.3, "upper_mark_eV": -1.5}, "Zn 3d": {"electrons_per_atom": 10.0, "centre_eV": -7.26, "lower_mark_eV": -7.6, "upper_mark_eV": -6.4}}, "states_at_the_fermi_level_per_eV_per_atom": 0.9, "mean_states_per_eV_per_atom_in_ranges_from_the_fermi_level": {"−1.5 to 0 eV": 1.08, "−0.3 to 0 eV": 0.99, "0 to 0.3 eV": 0.75, "0 to 1.5 eV": 0.5}, "shares_at_the_fermi_level_percent": {"Rh 4d": 80, "Cu 3d": 10, "the rest": 9}, "states_at_the_fermi_level_per_eV_per_atom_of_its_element": {"Rh 4d": 1.44, "Cu 3d": 0.36, "Zn 3d": 0.016}}, "structure": {"cell": {"a": 8.778, "b": 2.741, "c": 4.465, "beta": 101.64}, "sites": [["Rh", "2a", 0, 0, 0], ["Rh", "2a", 0.2529, 0, 0.769], ["Cu", "2a", 0.5015, 0, 0.5016], ["Zn", "2a", 0.7515, 0, 0.273]], "relaxed_in": "r²SCAN", "starting_structure": "a calculated one from the Alexandria database"}, "ground_state": {"method": "r²SCAN", "program": "our DFT code", "energy_above_hull_meV_per_atom": 85, "magnetic_order": "none"}, "notes_on_the_results": {"notes": ["Within 1.5 eV of the Fermi level the density of states, per eV and atom and averaged over about 0.1 eV, is highest (1.33) at −1.30 eV. Within 1.5 eV of the Fermi level it is lowest (0.28) at +1.30 eV."]}, "run_times": {"this_property": ["Our DFT code, r²SCAN single point with density of states (4 atoms, 1,568 k-points, 9,375-point k-mesh for the density of states): 71 s on 16 vCPUs (Intel Xeon)."]}}